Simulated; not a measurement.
{"film": "amorphous In–Ga–Zn oxide (In:Ga:Zn = 3:1:2)", "defect": "one added H", "series": "Added H atoms in amorphous In–Ga–Zn oxide (In:Ga:Zn = 3:1:2), from site to site", "method": "Plane-wave PAW DFT in our DFT code, at the one k-point (¼, ¼, ¼) and at the film's own fixed lattice. r²SCAN found the structures, with the middle of a smooth cutoff at 330 eV in the searches and then at 540 eV. HSE06, DD-PBE0 and HISS are single points at those structures, at 510 eV. DD-PBE0 has 1/ε∞ = 0.26 of exact exchange, by the film's calculated ε∞, and HISS is a double range-separated hybrid. An even number of electrons was relaxed without spin, and then tested for a lower magnetic state in r²SCAN, but in the hybrids only at saddles with a narrow gap. \"HSE06, relaxed\" is no single point, but has each structure converged again in HSE06. At each charge DFT relaxed starting structures about the site, and for a full shell that stayed there a learned potential proposed more. The lowest form at the site was taken, which needn't be the lowest in the cell. Where hops were searched, it then settled, step by step, into any lower minimum that it reaches with its electrons kept, either over less than 0.2 eV or, if that minimum is no hop away, by a way no higher than its lowest hop. Values are for the settled form unless they say otherwise. H was searched throughout one sphere, of radius 3.5 Å about an O, so its forms lie at different places. At +1 it's a hydroxyl. At −1 it was searched as H⁻ on metal, and separately as a hydroxyl beside two electrons that metals trap within 4.2 Å of the H, and a level takes the lower of those in each method unless it says otherwise. That second search mostly began by drawing two metals together as the O between them made way. It had no learned potential, hops or settling, so how fast its form arises is unknown, and charge 0 wasn't started from it. A formation energy has the Fermi level at the conduction edge, counts O from ½O₂ and H from ½H₂ at rest, and has Kumagai and Oba's correction for a charge's images. A level (q/q′) is the Fermi level at which those charges tie. Levels are counted from the same method's conduction edge in the perfect cell, with its atoms at rest, so a negative one is in the gap and a positive one in the band. That edge is at Γ, from a 2×2×2 mesh. Electrons that spread over more than a quarter of the atoms are the band's, and give no value. Atoms' shares and charges, lengths and harmonic wavenumbers are r²SCAN's. A free energy adds the ideal gas and three modes for each atom that comes or goes, and no other change in the film's vibrations or edges. To see whether the glass itself had relaxed, each full shell's form was undone, with any missing O put back in the best of up to 25 holes. A form one hop away wasn't, and may include such a gain. It's the end of one of the lowest few hops, and others may end lower. In, Ga and Zn count as bonded to O within 2.65, 2.35 and 2.5 Å, and to H within 2.45, 2.2 and 2.25. A bond to O is broken or made if it passes that by 0.15 Å on both sides. Coordinates are in Å from the O, the vacant site, the H or the middle of two H.", "film's_making": "The film is modelled by 7 cubic, periodic and stoichiometric cells of 168 atoms, with no surface and no hydrogen of their own. A learned potential cooled each from a melt, at 10 K/ps from 1,900 to 700 K, at no pressure. 1 more of this film's cells was dropped for beginning to crystallise. r²SCAN relaxed the cells to zero pressure, though a cube keeps a shear stress of about 1 GPa, and aged them: it put a vacancy (neutral, and +2) or a proton at each O, or a hydride beside each metal atom, relaxed, undid that and relaxed again, and kept any form that was over 0.04 eV lower with no O–O or metal–metal bond. A wider search can still find lower ones. A sputtered or ALD film isn't made so, and its structure may differ.", "known_errors": "At 34 sites r²SCAN's search was repeated with twice the effort and another seed. Of their 60 forms, 49 kept their energy within 0.05 eV. Seven came out lower, by up to 0.4 eV (about 30% of r²SCAN's gap), and four higher, by up to 0.75. Forms in five compositions were relaxed again in cells eight times as large, in r²SCAN at the lower cutoff and with no new search. Some bare vacancies then gave their electrons to the band, and fell by 0.4 to 1.5 eV (30% of r²SCAN's gap or more), so the small cell can hold forms that a film wouldn't. They were all three neutral ones whose filled level lay within 0.3 eV of the conduction edge, three of 13 from there to 0.7, and seven of nine at +1 within 0.6, but none of 13 deeper forms. With electrons kept at the defect, 39 levels moved by 0.05 eV (root mean square; 4% of that gap), and 81 formation energies by 0.06, but 20 others, in which more than five atoms move over 0.5 Å, by 0.18 (15%). At the same structures, 16 r²SCAN levels differed in VASP by 0.04 eV, and 40 formation energies by 0.07 (root mean squares; 3 and 5% of the gap). From each method's conduction edge, 29 levels lay on average 0.57 eV higher in r²SCAN than in the RPA with G₀W₀'s edge, and 0.40 higher in HSE06 (19 and 14% of G₀W₀'s gap). DD-PBE0's and HISS's differed from the RPA's by 2 and 5% of it (root mean squares), though their gaps are 17% wider. Those tests were made before the hydroxyl was searched at −1. With about twice the starts its energy stayed within 0.05 eV at 17 of 24 sites, fell at six, by up to 0.3 eV (about 25% of r²SCAN's gap), and rose at one, by 0.4. A site then also starts from the whole cell's other minima, which lowered about one in eight, by a median of 0.3 eV and up to 1.2. Others may be missed by as much. In cells eight times as large, 20 forms with two electrons trapped beside one H were relaxed again too. Five of the nine whose filled level lay over r²SCAN's conduction edge or within 0.3 eV of it gave them to the band, but none of 11 deeper ones. With their electrons kept, their levels moved by 0.05 eV (root mean square; 3% of r²SCAN's gap). With the hydroxyl, 13 r²SCAN levels differed in VASP by 0.02 eV (2% of the gap), and 11 lay on average 0.57 eV over the RPA's, HSE06's 0.36 over, DD-PBE0's 0.04 under and HISS's 0.06 over (19, 12, 1 and 2% of G₀W₀'s gap). The correction for images puts its whole charge at the H, which by a model of two point charges lowers its level by about 0.02 eV.", "lab_check": "We found no measured thermodynamic level or formation energy of this defect in an amorphous film, so those and their trends with composition are unchecked. r²SCAN and HSE06 make H a shallow donor in crystalline ZnO, In₂O₃ and β-Ga₂O₃, as H or muonium is observed to be, while DD-PBE0 and HISS put its (+1/−1) level 0.3 eV under β-Ga₂O₃'s conduction edge. In dense amorphous InGaZnO₄ each method makes the lowest H⁺ stabler than the lowest H⁻ up to the conduction edge, in all eight cells, and in HSE06 no neutral atom was stable at any of 58 sites, as measured carriers and muons imply. A hydroxyl beside two trapped electrons, which was searched after that check, is stabler than the cell's lowest H⁺ at the edge in one of them in DD-PBE0 and HISS, and in none in r²SCAN or HSE06. With no bar set, H⁻'s filled level there (at the 50 or so sites where it stood out from the valence band) was on average 27% shallower in HSE06 than a measured state that grows with H but may be OH's, and 3 to 6% deeper in HISS and DD-PBE0. Five of hydrogen's harmonic wavenumbers in crystalline ZnO and In₂O₃ were 5.3% from measured ones in r²SCAN (root mean square, with the stretches' anharmonicity taken out), which just misses our bar of 5%. HSE06's gap of amorphous InGaZnO₄ is 21% under measured ones, and DD-PBE0's and HISS's are 8 to 9% over.", "cell": {"atoms": "In36 Ga12 Zn24 O96", "side_Å": 12.86, "film's_density_g/cm³": 6.19}, "site": "cell 6, site 99, an O that was chosen at random, apart from its cell's others", "cell's_gap_eV": {"r²SCAN": 1.11, "HSE06": 2.2, "DD-PBE0": 2.98, "HISS": 3.09, "HSE06, relaxed": 2.25}, "calculated_static_permittivity_in_the_correction": 13.9, "charges": [{"charge": "+1", "starting_structures": "54, of which 15 went to another place or bonding", "hydrogen_is": "a hydroxyl", "hydrogen": [{"nearest_O_Å": 0.976, "next_O_Å": 1.97, "between_those_O_Å": 2.82, "nearest_O's_metals": "Zn at 2.08 Å (5 O), In at 2.16 Å (6 O)", "Bader_charge_e": 0.57}], "from_the_chosen_site_Å": 3.78, "film's_change": {"furthest_move": "In by 0.31 Å"}, "atoms_within_3.5_Å_xyz": "H 0.00 0.00 0.00; O 0.75 -0.01 -0.62; O -1.92 -0.38 0.18; O 0.15 1.30 1.91; In 1.92 1.17 0.76; In -1.62 -0.01 -1.81; Ga -1.21 -1.83 1.05; Zn 0.86 -1.89 -1.50; O 0.44 -2.51 0.52; O -0.39 1.56 -2.65; Zn 0.56 -0.09 3.17; O -0.97 -2.07 -2.28; O 2.26 -0.59 2.25; O -1.15 -1.27 2.85; In -1.32 2.69 1.68", "H's_wavenumbers_cm⁻¹": [3501, 1069, 777], "formation_energy_eV": {"r²SCAN": -1.2, "HSE06": -1.12, "DD-PBE0": -0.79, "HISS": -0.85, "HSE06, relaxed": -1.12}, "of_which_the_images'_correction_in_r²SCAN_eV": 0.11, "to_add_for_a_free_energy_eV": {"for its H, against 0.05 bar of H₂": {"100 °C": 0.45, "250 °C": 0.57}}}, {"charge": "0", "searched_without": "any start from the hydroxyl beside trapped electrons, which with one electron may be a form too, and the lowest", "starting_structures": "2, of which 1 trapped their charge elsewhere in the film and 1 gave electrons to the conduction band", "no_form": "r²SCAN found none here, and the hybrids weren't tried."}, {"charge": "−1", "searched_as": "H⁻ on metal", "starting_structures": "45, of which 6 went to another place or bonding and 15 gave electrons to the conduction band", "hydrogen_is": "H on metal", "hydrogen": [{"nearest_O_Å": 2.371, "its_metals": "In at 1.74 Å (4 O)", "Bader_charge_e": -0.37}], "from_the_chosen_site_Å": 2.93, "film's_change": {"furthest_move": "O by 1.22 Å", "move_over_0.5_Å": "1 O", "bonds_broken": "1 In–O", "bonds_made": "1 In–O"}, "atoms_within_3.5_Å_xyz": "H 0.00 0.00 0.00; In 0.80 -0.20 -1.53; O 1.32 1.65 1.07; Zn 2.14 -0.14 1.14; Zn -0.75 1.63 1.66; Zn -0.61 -1.77 1.62; O -1.25 -0.89 -2.11; O -2.17 1.60 -0.06; O -0.55 -0.16 2.64; O 1.34 -1.91 1.39; In -2.70 -0.39 -0.59; O -1.91 -2.23 0.25; O 2.91 -0.13 -0.68; O 1.11 -2.43 -1.55", "H's_wavenumbers_cm⁻¹": [1690, 756, 517], "highest_filled_Kohn–Sham_level_with_over_8%_on_H,_where_near_or_over_the_valence_edge_eV": {"HSE06": -1.91, "DD-PBE0": -2.68, "HISS": -2.73, "HSE06, relaxed": -1.96}, "formation_energy_eV": {"r²SCAN": 1.7, "HSE06": 1.51, "DD-PBE0": 1.15, "HISS": 1.06, "HSE06, relaxed": 1.47}, "of_which_the_images'_correction_in_r²SCAN_eV": 0.11, "a_lower_form_one_hop_away": {"hop": "H moves among the metals", "barrier_in_r²SCAN_eV": 0.84, "formation_energy_eV": {"r²SCAN": 1.18, "HSE06": 1.07, "DD-PBE0": 0.72, "HISS": 0.69, "HSE06, relaxed": 1.02}}, "to_add_for_a_free_energy_eV": {"for its H, against 0.05 bar of H₂": {"100 °C": 0.3, "250 °C": 0.41}}}, {"charge": "−1", "searched_as": "a hydroxyl beside two trapped electrons", "starting_structures": "94, of which 69 gave electrons to the conduction band, 11 went to another place or bonding and 1 trapped their charge elsewhere in the film", "hydrogen_is": "a hydroxyl", "hydrogen": [{"nearest_O_Å": 0.972, "next_O_Å": 1.93, "between_those_O_Å": 2.67, "nearest_O's_metals": "Zn at 2.09 Å (5 O), In at 2.21 Å (6 O), In at 2.39 Å (6 O)", "Bader_charge_e": 0.57}], "trapped_electrons": {"of_the_highest_filled_level": "In with 4 O has 22% (and gains 0.77 e), Zn with 4 O has 16% (and gains 0.30 e)", "closest_of_those_metals": "In–Zn at 2.75 Å, against 3.63 in the perfect film"}, "from_the_chosen_site_Å": 2.3, "film's_change": {"furthest_move": "O by 2.13 Å", "move_over_0.5_Å": "4 O, 1 In and 1 Zn", "bonds_broken": "2 In–O and 3 Zn–O", "bonds_made": "2 In–O, 1 Ga–O and 2 Zn–O"}, "atoms_within_3.5_Å_xyz": "H 0.00 0.00 0.00; O -0.19 -0.60 0.74; O -1.18 1.10 -1.06; In -2.42 -0.53 -0.12; In 0.83 0.44 2.41; Zn -0.11 -2.59 0.11; Zn 2.56 -0.72 -0.21; Zn -0.77 2.61 0.10; O 1.55 -2.18 -0.93; O 0.70 2.41 1.34; O 2.38 0.88 -1.43; In 0.52 1.12 -2.69; O 2.63 0.48 1.30; Zn 2.43 2.21 0.16; O -1.93 -2.68 -0.66", "H's_wavenumbers_cm⁻¹": [3594, 989, 673], "trapped_electrons'_Kohn–Sham_level_eV": {"r²SCAN": -0.36, "HSE06": -0.95, "DD-PBE0": -1.67, "HISS": -1.46, "HSE06, relaxed": -1.01}, "formation_energy_eV": {"r²SCAN": 1.09, "HSE06": 0.92, "DD-PBE0": 0.58, "HISS": 0.68, "HSE06, relaxed": 0.87}, "of_which_the_images'_correction_in_r²SCAN_eV": 0.06, "relaxed_at_+1,_in_r²SCAN_at_the_lower_cutoff": {"over_the_form_given_at_+1_eV": 1.3, "film's_furthest_atom_from_its_first_place_Å": 2.1}}], "level_(+1/−1)_from_the_conduction_edge_eV": {"r²SCAN": 1.14, "HSE06": 1.02, "DD-PBE0": 0.69, "HISS": 0.77, "HSE06, relaxed": 1.0}, "that_level_with_each_form_at_−1_eV": {"searched as H⁻ on metal": {"r²SCAN": 1.45, "HSE06": 1.31, "DD-PBE0": 0.97, "HISS": 0.96, "HSE06, relaxed": 1.3}, "searched as a hydroxyl beside two trapped electrons": {"r²SCAN": 1.14, "HSE06": 1.02, "DD-PBE0": 0.69, "HISS": 0.77, "HSE06, relaxed": 1.0}}, "that_level_with_the_lower_forms_one_hop_away_eV": {"r²SCAN": 1.14, "HSE06": 1.02, "DD-PBE0": 0.69, "HISS": 0.77, "HSE06, relaxed": 1.0}, "stable_charge_at_the_conduction_edge,_before_any_hop": {"r²SCAN": "+1", "HSE06": "+1", "DD-PBE0": "+1", "HISS": "+1", "HSE06, relaxed": "+1"}, "those_methods_agree_on_it": true, "notes": ["At charge +1, it settled outside the places or the bonding that were searched, and the values are for where it went.", "In the second form at −1, the film doesn't go back once the defect is undone, but in r²SCAN stays 0.68 eV over where it began."], "note_on_the_runs": "A run of rough relaxations has up to four, with the time of all and the steps of the longest.", "run_times": ["rough r²SCAN relaxations of a search, in our DFT code, 32 runs (168 to 169 atoms): 51 to 561 s each on 8 vCPUs (AMD EPYC, Intel Xeon).", "relaxations with a learned potential, and not DFT, 2 runs (169 atoms): 7 to 8 s each on one shared H100.", "r²SCAN relaxation and single point, in our DFT code, 5 runs (168 to 169 atoms): 216 to 637 s each on 8 vCPUs (AMD EPYC, Intel Xeon).", "single points in HSE06, DD-PBE0, HISS, with the search for lower states, in our DFT code, 3 runs (168 to 169 atoms): 38 to 43 s each on one H200.", "HSE06 relaxation and single point, in our DFT code, 3 runs (168 to 169 atoms): 24 to 32 s each on one H200.", "r²SCAN force constants by finite differences, in our DFT code, 3 runs (169 atoms): 198 to 672 s each on 8 vCPUs (AMD EPYC, Intel Xeon).", "the molecule H₂ in each method, in our DFT code (2 atoms): 46 s on one H200.", "rough r²SCAN relaxations of a search, in our DFT code, 26 runs (168 to 169 atoms): 422 to 3,809 s each on 4 vCPUs (AMD EPYC, Intel Xeon).", "single points in HSE06, DD-PBE0, HISS, with the search for lower states, in our DFT code (169 atoms): 42 s on one H100.", "HSE06 relaxation and single point, in our DFT code (169 atoms): 37 s on one H100.", "single points in r²SCAN, HSE06, DD-PBE0, HISS, with the search for lower states, in our DFT code (168 atoms): 137 s on one H200.", "single points in HSE06, with the search for lower states, in our DFT code (168 atoms): 41 s on one H200."]}